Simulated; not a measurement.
{"material": "amorphous SiO₂/largely crystalline HfO₂ with an oxide layer of 75% Ge and 25% Nb", "family": "dipole layers between amorphous silica and largely crystalline hafnia", "design": {"dopant": "Nb", "codopant": "Ge", "share": 75}, "added_cations_1e14_per_cm2": {"Ge": 5.44, "Nb": 1.81}, "method": "Learned potentials made this structure. NEP89 quenched the two films, and PET-MAD relaxed them, and then, with every mass set to 25 u, melted the middle of the stack at 5000 K, held it at 3200 K for 4.5 ps, cooled it to 1400 K in 9 ps and then to 100 K, and relaxed it. r²SCAN at 500 eV (PAW, Γ point, dipole correction) then relaxed it for up to 12 steps, towards 0.12 eV/Å. Atoms tagged 0 stayed where the potentials put them, and those tagged 2 moved as one body. The undoped stacks' and crystalline oxides' values were calculated beforehand in the DFT code, with the same PAW files. A threshold shift is the vacuum step of a blank, which is the same stack with a layer of HfO₂, less this stack's.", "check_against_measurements": "This method missed its check: for six elements, differences between mean shifts were 0.32 V off, where 0.25 was allowed and predicting no change gives 0.44. That supports a large change's direction, and not its size. The other quantities are unchecked. No measured shift was compared for Ge. No measured shift was compared for Nb.", "limits": "There is no silicon channel, gate metal or fixed charge, and the layer was put at the interface by hand. The potentials have no explicit long-range electrostatics. PET-MAD's energies favour large dipoles more than r²SCAN's do, so it probably exaggerates differences between layers. The slab's free faces can set its gap. The melt's height is fixed by an assumed volume for each oxide, which the added thickness mostly repeats.", "note": "This is one small glass. Its step scatters from glass to glass by 0.6 to 1.2 V, depending on the layer, so only the mean of many is a prediction. A state's shares are as the DFT code divides it among the atoms, and another division would give other shares.", "zero_of_the_shifts": "The blank only adds HfO₂ to HfO₂, which should shift nothing, yet its vacuum step lies 0.26 ± 0.05 V from that of the stack with no layer, for an unknown cause. So the zero of these shifts is unsure by about that much, and those from the blank were mostly more negative than the measured ones. This layer's mean shift is negative from the blank and positive from the stack with no layer, so the calculation doesn't show which way it moves a threshold.", "threshold_shift_of_all_cells_V": {"mean": -0.084, "standard_error": 0.078, "cells": 128, "mean_from_the_stack_with_no_layer": 0.18}, "r2SCAN": {"vacuum_step_hafnia_less_silica_eV": -1.636, "slab_gap_eV": 3.693, "highest_filled_state_shares": {"O": 0.95, "Si": 0.0, "Hf": 0.05, "Nb": 0.0, "Ge": 0.0}, "lowest_empty_state_shares": {"O": 0.33, "Si": 0.0, "Hf": 0.09, "Nb": 0.57, "Ge": 0.02}, "threshold_shift_V": 0.347, "largest_force_left_eV_per_angstrom": 0.098, "dopants": {"Ge": {"effective_coordination_number": 4.17, "oxygen_bond_angstrom": 1.773, "share_of_its_oxygens_on_Si": 0.3, "share_of_its_oxygens_on_Hf": 0.5}, "Nb": {"effective_coordination_number": 5.05, "oxygen_bond_angstrom": 1.961, "share_of_its_oxygens_on_Si": 0.18, "share_of_its_oxygens_on_Hf": 0.73}}, "Si_O_Si_bridges": 43, "oxygens_on_one_Si": 10, "O_O_bonds": 0}, "structure_from_the_learned_potentials": {"cell_angstrom": [10.5, 10.5, 29.0], "elements": "O O O Si O Si Si Si Si O O O Si O O Si O O Si O Si O O Si O Si O Si O Si O O O O O Si O O Si O Si O O O O O O Si O O O O O O O Si O Si Si Si Si O Si O O O O O Si O O O O Hf O Hf Hf O O O O O O O O O Hf Hf O O O Hf O Hf O O O O Hf O Hf O O O Hf O Hf Hf O O O O Hf Hf Hf O Hf Hf O Hf O O O Hf Hf Hf O O O Hf O Hf O O O O O O O O Hf O O O O Nb Ge Ge O O O O O O Ge O O O O Ge O O Nb O O O Ge Ge O", "tags": "1010011110010111110000110000100011111101010100100001000111101011010101002212212212222111212111222221221121112122122111121111221212211121211112221111111111111111111111111", "positions_angstrom": [[2.467, 4.998, 10.404], [8.64, 5.703, 7.458], [2.503, 9.862, 8.828], [5.654, 4.928, 6.648], [6.681, 10.021, 8.757], [6.166, 1.026, 8.982], [9.599, 3.684, 10.627], [1.929, 8.562, 11.893], [1.468, 4.715, 9.138], [6.353, 4.644, 8.094], [8.553, 8.902, 7.339], [6.15, 2.664, 15.072], [1.719, 0.686, 8.439], [1.945, 10.212, 15.069], [8.102, 6.058, 11.939], [8.414, 1.011, 10.469], [5.143, 1.013, 10.236], [0.899, 1.418, 12.705], [2.967, 1.622, 5.869], [2.766, 3.223, 5.558], [8.082, 9.222, 8.837], [2.188, 3.916, 7.927], [7.918, 7.972, 9.919], [1.889, 1.161, 11.42], [8.873, 7.211, 5.31], [7.969, 4.474, 8.304], [9.904, 9.843, 5.298], [2.728, 4.519, 6.512], [10.033, 4.506, 11.933], [0.227, 0.651, 5.839], [0.451, 7.987, 6.68], [4.494, 1.259, 5.376], [3.556, 9.602, 17.337], [9.085, 10.282, 9.631], [8.362, 4.4, 9.849], [2.802, 8.376, 9.257], [1.292, 1.267, 9.894], [5.985, 7.333, 11.665], [8.563, 2.838, 5.916], [2.384, 10.141, 11.702], [8.208, 5.837, 5.887], [7.443, 1.861, 9.49], [2.876, 1.287, 7.464], [8.534, 1.953, 15.934], [8.455, 3.114, 7.53], [5.592, 3.574, 5.782], [0.612, 7.807, 15.439], [9.53, 8.482, 6.126], [0.432, 0.506, 7.455], [6.58, 5.996, 5.84], [1.726, 0.815, 5.177], [1.682, 7.981, 10.382], [4.114, 5.325, 6.773], [0.811, 6.047, 8.466], [7.326, 1.817, 5.501], [7.584, 7.506, 11.471], [5.13, 9.666, 12.099], [5.785, 0.546, 11.668], [4.665, 8.232, 11.53], [1.43, 6.865, 7.214], [5.073, 1.589, 14.354], [1.761, 5.754, 6.063], [9.032, 5.242, 12.962], [0.316, 3.718, 9.598], [8.563, 4.352, 5.231], [2.976, 2.367, 11.456], [5.712, 1.647, 7.615], [4.259, 8.243, 9.951], [5.797, 2.002, 6.044], [9.828, 10.278, 14.328], [2.737, 7.598, 7.844], [9.898, 2.016, 5.535], [8.183, 3.146, 22.009], [9.656, 10.145, 23.394], [8.174, 4.027, 13.65], [9.658, 3.145, 23.394], [1.819, 8.395, 22.291], [4.307, 4.313, 16.484], [0.452, 4.893, 23.762], [2.932, 6.645, 22.006], [6.937, 1.459, 20.247], [5.653, 6.647, 21.812], [8.511, 1.396, 23.822], [3.26, 4.895, 23.82], [8.181, 6.648, 22.01], [0.8, 2.048, 15.52], [6.315, 10.124, 19.655], [5.504, 6.94, 19.715], [0.452, 8.396, 23.764], [9.682, 6.17, 14.136], [5.652, 10.145, 21.813], [2.987, 10.07, 19.544], [6.852, 6.826, 18.154], [7.817, 5.061, 18.37], [0.406, 3.144, 21.806], [5.7, 1.395, 23.769], [2.934, 3.145, 22.006], [8.512, 8.397, 23.823], [4.406, 3.144, 23.396], [1.662, 1.404, 20.212], [7.069, 1.396, 22.298], [3.259, 1.396, 23.819], [9.281, 6.449, 17.543], [3.95, 6.298, 18.608], [7.071, 4.896, 22.296], [6.946, 8.324, 20.26], [3.23, 4.163, 14.541], [10.286, 9.857, 19.429], [0.403, 10.144, 21.807], [6.596, 3.294, 18.28], [0.404, 6.646, 21.807], [8.512, 4.898, 23.822], [0.213, 6.418, 19.571], [7.067, 8.397, 22.299], [1.821, 4.894, 22.291], [4.956, 1.655, 17.269], [0.242, 5.976, 16.116], [1.583, 9.158, 16.651], [1.627, 4.922, 20.145], [4.403, 10.145, 23.397], [9.55, 4.709, 19.471], [4.541, 8.767, 19.719], [8.381, 8.325, 15.57], [0.65, 3.109, 19.642], [1.82, 1.396, 22.29], [9.657, 6.646, 23.394], [8.33, 10.081, 18.912], [5.701, 4.894, 23.766], [9.369, 2.143, 11.067], [4.404, 6.644, 23.396], [5.655, 3.144, 21.812], [8.263, 8.393, 17.598], [6.651, 5.055, 20.09], [1.366, 6.508, 17.891], [3.259, 8.395, 23.818], [9.562, 8.02, 19.672], [0.451, 1.396, 23.762], [1.632, 8.602, 20.148], [1.452, 10.395, 18.269], [4.509, 0.911, 19.715], [5.348, 2.736, 19.798], [2.931, 10.146, 22.007], [8.18, 10.146, 22.01], [5.699, 8.395, 23.771], [9.658, 4.145, 16.185], [2.898, 4.942, 17.886], [2.807, 4.078, 11.86], [10.095, 2.441, 16.711], [5.488, 1.619, 12.82], [9.965, 1.982, 18.388], [1.729, 4.182, 13.272], [2.139, 5.259, 15.901], [7.082, 4.552, 16.345], [7.406, 0.386, 11.582], [5.688, 3.236, 16.74], [3.626, 2.232, 14.614], [1.367, 3.678, 17.856], [3.33, 7.823, 12.383], [8.327, 8.438, 12.613], [0.789, 0.768, 14.307], [4.193, 4.595, 12.849], [10.17, 9.144, 17.434], [9.553, 8.434, 14.066], [0.644, 8.379, 12.819], [6.29, 9.629, 17.576], [3.816, 3.698, 19.0], [4.982, 10.452, 16.746], [8.051, 3.515, 15.277], [5.203, 0.103, 15.02]]}, "structure_after_r2SCAN": {"cell_angstrom": [10.5, 10.5, 29.0], "elements": "O O O Si O Si Si Si Si O O O Si O O Si O O Si O Si O O Si O Si O Si O Si O O O O O Si O O Si O Si O O O O O O Si O O O O O O O Si O Si Si Si Si O Si O O O O O Si O O O O Hf O Hf Hf O O O O O O O O O Hf Hf O O O Hf O Hf O O O O Hf O Hf O O O Hf O Hf Hf O O O O Hf Hf Hf O Hf Hf O Hf O O O Hf Hf Hf O O O Hf O Hf O O O O O O O O Hf O O O O Nb Ge Ge O O O O O O Ge O O O O Ge O O Nb O O O Ge Ge O", "tags": "1010011110010111110000110000100011111101010100100001000111101011010101002212212212222111212111222221221121112122122111121111221212211121211112221111111111111111111111111", "positions_angstrom": [[2.493, 5.062, 10.343], [8.64, 5.703, 7.458], [2.487, 9.861, 8.836], [5.654, 4.928, 6.648], [6.681, 10.021, 8.757], [6.171, 1.027, 8.971], [9.606, 3.713, 10.633], [1.904, 8.644, 11.894], [1.468, 4.722, 9.123], [6.353, 4.644, 8.094], [8.553, 8.902, 7.339], [6.105, 3.006, 14.935], [1.719, 0.686, 8.439], [1.924, 10.336, 14.989], [8.145, 6.167, 11.872], [8.411, 1.038, 10.467], [5.129, 1.029, 10.201], [0.935, 1.575, 12.66], [2.967, 1.622, 5.869], [2.766, 3.223, 5.558], [8.082, 9.222, 8.837], [2.188, 3.916, 7.927], [7.892, 7.995, 9.913], [1.901, 1.239, 11.384], [8.873, 7.211, 5.31], [7.969, 4.474, 8.304], [9.904, 9.843, 5.298], [2.728, 4.519, 6.512], [10.057, 4.579, 11.909], [0.227, 0.651, 5.839], [0.451, 7.987, 6.68], [4.494, 1.259, 5.376], [3.567, 9.922, 17.22], [9.075, 10.294, 9.641], [8.367, 4.41, 9.849], [2.795, 8.377, 9.263], [1.288, 1.306, 9.87], [5.969, 7.426, 11.714], [8.563, 2.838, 5.916], [2.366, 10.218, 11.686], [8.208, 5.837, 5.887], [7.442, 1.87, 9.477], [2.876, 1.287, 7.464], [8.378, 2.172, 15.877], [8.455, 3.114, 7.53], [5.592, 3.574, 5.782], [0.476, 8.036, 15.389], [9.53, 8.482, 6.126], [0.432, 0.506, 7.455], [6.58, 5.996, 5.84], [1.726, 0.815, 5.177], [1.68, 8.003, 10.401], [4.114, 5.325, 6.773], [0.811, 6.047, 8.466], [7.326, 1.817, 5.501], [7.561, 7.597, 11.473], [5.095, 9.769, 12.124], [5.767, 0.63, 11.65], [4.644, 8.321, 11.564], [1.43, 6.865, 7.214], [5.054, 1.889, 14.229], [1.761, 5.754, 6.063], [9.063, 5.368, 12.904], [0.333, 3.725, 9.617], [8.563, 4.352, 5.231], [3.003, 2.438, 11.385], [5.712, 1.647, 7.615], [4.247, 8.286, 9.982], [5.797, 2.002, 6.044], [9.782, 10.497, 14.211], [2.737, 7.598, 7.844], [9.898, 2.016, 5.535], [8.098, 3.685, 21.847], [9.572, 10.684, 23.232], [8.142, 4.171, 13.531], [9.574, 3.684, 23.232], [1.735, 8.934, 22.129], [4.281, 4.656, 16.353], [0.368, 5.432, 23.6], [2.848, 7.184, 21.844], [6.827, 2.018, 20.083], [5.569, 7.186, 21.65], [8.427, 1.935, 23.66], [3.176, 5.434, 23.658], [8.097, 7.187, 21.848], [0.733, 2.213, 15.452], [6.309, 10.656, 19.497], [5.525, 7.442, 19.552], [0.367, 8.934, 23.603], [9.682, 6.289, 14.101], [5.568, 10.684, 21.651], [2.974, 10.512, 19.375], [6.902, 7.242, 18.023], [7.782, 5.457, 18.274], [0.322, 3.683, 21.644], [5.616, 1.933, 23.607], [2.85, 3.684, 21.844], [8.428, 8.936, 23.661], [4.322, 3.683, 23.234], [1.525, 1.9, 20.044], [6.985, 1.935, 22.136], [3.175, 1.935, 23.657], [9.371, 6.771, 17.517], [4.027, 6.701, 18.421], [6.987, 5.435, 22.134], [6.947, 8.847, 20.076], [3.283, 4.505, 14.402], [10.312, 10.47, 19.243], [0.319, 10.683, 21.645], [6.394, 3.822, 18.222], [0.32, 7.184, 21.645], [8.428, 5.436, 23.66], [0.173, 6.931, 19.338], [6.983, 8.935, 22.137], [1.737, 5.432, 22.129], [5.007, 1.975, 17.166], [0.232, 6.159, 16.041], [1.553, 9.314, 16.634], [1.576, 5.482, 20.006], [4.319, 10.683, 23.235], [9.479, 5.118, 19.424], [4.528, 9.235, 19.583], [8.347, 8.586, 15.552], [0.607, 3.685, 19.477], [1.736, 1.934, 22.128], [9.572, 7.184, 23.232], [8.329, 10.64, 18.781], [5.617, 5.433, 23.604], [9.358, 2.176, 11.076], [4.32, 7.182, 23.234], [5.571, 3.683, 21.65], [8.275, 8.844, 17.573], [6.611, 5.575, 19.974], [1.457, 7.202, 17.704], [3.174, 8.934, 23.656], [9.553, 8.55, 19.451], [0.367, 1.935, 23.6], [1.574, 9.127, 20.006], [1.488, 10.828, 18.058], [4.414, 1.397, 19.608], [5.162, 3.218, 19.691], [2.847, 10.684, 21.845], [8.096, 10.685, 21.848], [5.615, 8.934, 23.61], [9.585, 4.338, 16.043], [2.896, 5.44, 17.686], [2.852, 4.144, 11.776], [9.96, 2.621, 16.55], [5.478, 1.808, 12.704], [10.054, 2.359, 18.262], [1.772, 4.333, 13.185], [2.214, 5.736, 15.712], [7.065, 4.848, 16.233], [7.383, 0.441, 11.58], [5.645, 3.575, 16.62], [3.625, 2.548, 14.529], [1.092, 4.569, 17.665], [3.305, 7.925, 12.423], [8.266, 8.547, 12.609], [0.787, 0.913, 14.251], [4.245, 4.761, 12.692], [10.146, 9.654, 17.274], [9.511, 8.642, 14.051], [0.6, 8.503, 12.793], [6.302, 10.01, 17.471], [3.541, 4.046, 18.799], [4.97, 10.772, 16.614], [7.968, 3.752, 15.167], [5.208, 0.413, 14.903]]}, "run_times": ["melt and quench of 2 cells with the learned potential PET-MAD, 64 runs (169 atoms): 3,325 to 6,371 s each on 4 vCPUs (AMD EPYC, Intel Xeon).", "r²SCAN relaxation, 128 runs (169 atoms): 109 to 1,990 s each on 16 vCPUs (AMD EPYC, Intel Xeon).", "HSE06 single point, 4 runs (169 atoms): 419 to 728 s each on 16 vCPUs (AMD EPYC, Intel Xeon)."]}